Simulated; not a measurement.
{"formula": "K6PtF12", "space_group": "R-3", "property": "electric field gradients and quadrupole couplings", "method": {"name": "r²SCAN", "program": "dft", "known_error": "In our tests on 74 crystals, none a known magnet or with a U, 83 quadrupole couplings lay typically 10% from the measured ones, but small ones can be far off, and in four salts with nearly degenerate d orbitals Fe's Mössbauer splittings were mostly 1.6 to 3 times too large."}, "notes": ["The gradients are for atoms at rest. Vzz is the tensor's principal value of largest size. A coupling is the size of eQVzz/h, for the isotope's tabulated quadrupole moment Q (Stone, IAEA, INDC(NDS)-0833, 2021). A site's number counts its element's sites in the structure's order.", "Spin–orbit coupling is left out, which can move the gradients at and beside Pt. In our tests it moved some heavy elements' by next to nothing, and Bi's in Bi₂Se₃ by over half.", "The gradients are those of the magnetic state, whose order, uneven filling of the orbitals or slight distortion can give a site a gradient or an asymmetry that the structure's symmetry forbids. Where it makes a site's atoms differ, the largest is given. An NQR line leaves out the hyperfine field of that order, which would split it.", "The remaining notes are on the crystal's structure and ground state.", "Without a U, r²SCAN can turn an insulating oxide or halide with moments into a metal.", "r²SCAN can give a metal moments that are too large, or that the real one lacks, and can choose the wrong order."], "caution": "Some of these results are doubtful; see the notes after them.", "structure": {"cell": {"a": 10.953, "c": 10.395}, "sites": [["K", "18f", 0.0736, 0.2635, 0.6513], ["Pt", "3a", 0, 0, 0], ["F", "18f", 0.0452, 0.1663, 0.8973], ["F", "18f", 0.0722, 0.2535, 0.3979]], "relaxed_in": "r²SCAN", "starting_structure": "a calculated one from the Alexandria database"}, "values": {"sites": {"K": {"Vzz_1e21_V_per_m2": -1.98, "asymmetry": 0.69, "Vzz_axis": "at 40° to its shortest bond (to F)", "isotope": "39K", "quadrupole_coupling_size_MHz": 2.88, "highest_NQR_line_MHz": 1.55}, "Pt": {"Vzz_1e21_V_per_m2": null}, "F1": {"Vzz_1e21_V_per_m2": 21.2, "asymmetry": 0.02}, "F2": {"Vzz_1e21_V_per_m2": 16.4, "asymmetry": 0.04}}}, "ground_state": {"method": "r²SCAN", "program": "dft", "energy_above_hull_meV_per_atom": 64, "magnetic_order": "ferromagnetic", "kind_of_order_is_decided_in_this_method": false}, "notes_on_the_results": {"notes": ["In 10²¹ V/m², Vzz comes out as −1.9 (asymmetry 0.00) at Pt. That isn't given as a value, since it's what is left of large parts that cancel, on which our codes have disagreed.", "At F1 and F2, a coarser mesh of k-points may change the gradient by up to a quarter, or by 0.04 × 10²¹ V/m² where it is small.", "The remaining notes are on the crystal's structure and ground state.", "The magnetic order is undecided, since the lowest states are too close to rank with confidence.", "The ground state's Fermi level lies less than 0.1 eV below a gap of about 3.1 eV, with 2 holes between them for every 19 atoms.", "Spin–orbit coupling takes the ground state's density of states at the Fermi level from 0.67 to 0.98 per eV per atom. So large a change may come from a sharp peak, and is then unreliable."]}, "run_times": {"this_property": ["r²SCAN single point with electric field gradients, 2 runs (19 atoms, spin-polarised): 66 s (275 k-points) and 1.8 min (540 k-points) on 16 vCPUs (Intel Xeon)."]}}